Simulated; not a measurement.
{"material": "amorphous SiO₂/largely crystalline HfO₂ with an oxide layer of 50% Dy and 50% Zr, at 3.6×10¹⁴ cations/cm²", "family": "thinner and thicker dipole layers between amorphous silica and largely crystalline hafnia", "design": {"dopant": "Dy", "codopant": "Zr", "share": 50, "cations": 4}, "added_cations_1e14_per_cm2": {"Dy": 1.81, "Zr": 1.81}, "method": "Learned potentials made this structure. NEP89 quenched the two films, and PET-MAD relaxed them, and then, with every mass set to 25 u, melted the middle of the stack at 5000 K, held it at 3200 K for 4.5 ps, cooled it to 1400 K in 9 ps and then to 100 K, and relaxed it. r²SCAN in our DFT code at 500 eV (PAW, Γ point, dipole correction) then relaxed it for up to 12 steps, towards 0.12 eV/Å. Atoms tagged 0 stayed where the potentials put them, and those tagged 2 moved as one body. The undoped stacks' and crystalline oxides' values were calculated beforehand in our DFT code, with the same PAW files. A threshold shift is the vacuum step of a blank, which is the same stack with a layer of HfO₂, less this stack's. The learned potential is poor for open 4f shells, so it melted Y in place of Dy, and only the DFT relaxation tells the two apart. There Dy is trivalent, with its 4f electrons held in the core, so their levels are left out of the gap. The blank's layer has as many cations as this one. What HSE06 adds to the blank is taken from a blank with eight. No cell was tested for whether bonds still join the silica to the hafnia.", "check_against_measurements": "At this dose the method failed its check. With La, Al and Y, mean shifts from the blank were 0.165 V off, where predicting no shift gives 0.166, though the three came out in the measured order. From the stack with no layer, which wasn't the check's zero, they were 0.05 V off. The measured values were interpolated or scaled from other doses, and the other elements and quantities are unchecked at this one. Measured with Dy alone, in other stacks: about −0.25 V from a 1 nm cap, of which an unknown share reached the interface (Van Elshocht et al., Journal of Vacuum Science and Technology B 27, 209, 2009). No measured shift was compared for Zr.", "limits": "There is no silicon channel, gate metal or fixed charge, and the layer was put at the interface by hand. The potentials have no explicit long-range electrostatics. PET-MAD's energies favour large dipoles more than r²SCAN's do, so it probably exaggerates differences between layers. The slab's free faces can set its gap. The melt's height is fixed by an assumed volume for each oxide, which the added thickness mostly repeats.", "note": "This is one small glass. Its step scatters from glass to glass by 0.6 to 1.2 V, depending on the layer, so only the mean of many is a prediction. A state's shares are as our DFT code divides it among the atoms, and another division would give other shares.", "caution": "Some of these results are doubtful; see the notes after them.", "zero_of_the_shifts": "The blank only adds HfO₂ to HfO₂, which should shift nothing, yet its vacuum step lies 0.21 ± 0.05 V from that of the stack with no layer, for an unknown cause. So the zero of these shifts is unsure by about that much, and those from the blank were mostly more negative than the measured ones. This layer's mean shift is negative from the blank and positive from the stack with no layer, so the calculation doesn't show which way it moves a threshold.", "threshold_shift_of_all_cells_V": {"mean": -0.064, "standard_error": 0.065, "cells": 128, "mean_from_the_stack_with_no_layer": 0.15}, "r2SCAN": {"vacuum_step_hafnia_less_silica_eV": -2.194, "slab_gap_eV": 4.215, "highest_filled_state_shares": {"Si": 0.02, "O": 0.95, "Hf": 0.0, "Dy": 0.02, "Zr": 0.0}, "lowest_empty_state_shares": {"Si": 0.0, "O": 0.4, "Hf": 0.6, "Dy": 0.0, "Zr": 0.0}, "threshold_shift_V": -0.022, "largest_force_left_eV_per_angstrom": 0.116, "dopants": {"Dy": {"effective_coordination_number": 4.61, "oxygen_bond_angstrom": 2.259, "share_of_its_oxygens_on_Si": 0.7, "share_of_its_oxygens_on_Hf": 0.7}, "Zr": {"effective_coordination_number": 4.6, "oxygen_bond_angstrom": 2.058, "share_of_its_oxygens_on_Si": 0.55, "share_of_its_oxygens_on_Hf": 0.64}}, "Si_O_Si_bridges": 40, "oxygens_on_one_Si": 16, "O_O_bonds": 0}, "structure_from_the_learned_potentials": {"cell_angstrom": [10.5, 10.5, 28.0], "elements": "Si O Si Si Si O O Si O O Si O O O O O Si O Si O O O O Si O Si Si O O O O Si O O O Si Si Si O O O Si Si Si Si O Si O O O O O O Si O O Si O O O O O O O O O Si O O Si O O Hf Hf O O O O Hf O Hf O O O O O O O Hf O O O O Hf Hf O O O Hf Hf O O Hf Hf O O O Hf O O O O O O O Hf Hf O Hf O O O O O O O O Hf O Hf O Hf Hf O O Hf O Hf O Hf O Hf Hf O O O O Dy Dy Zr O O Zr O O", "tags": "00010100000110000111010101100011010000111011011010101100001101001110101121222121112211121121222212212221221122112221221111221112121121122122111111111111111", "positions_angstrom": [[4.517, 4.554, 6.206], [3.075, 4.313, 6.9], [4.161, 9.939, 6.224], [6.578, 8.561, 11.936], [8.043, 7.101, 6.289], [3.06, 9.058, 11.824], [4.951, 3.144, 5.55], [3.866, 0.668, 8.704], [1.1, 3.578, 8.566], [8.564, 9.489, 8.655], [5.426, 1.963, 6.567], [10.467, 2.36, 15.236], [8.641, 1.08, 13.751], [9.339, 2.092, 8.295], [1.422, 2.11, 6.459], [8.844, 5.83, 5.693], [1.598, 0.598, 7.04], [9.339, 10.045, 11.126], [3.96, 10.365, 11.774], [9.892, 7.659, 10.131], [9.036, 8.365, 6.351], [5.705, 4.881, 14.227], [6.899, 2.22, 7.132], [8.316, 8.256, 15.38], [2.257, 0.732, 8.518], [6.627, 3.858, 13.391], [8.837, 8.912, 10.113], [7.51, 6.721, 7.787], [4.508, 1.939, 7.921], [8.569, 0.456, 6.398], [1.816, 6.637, 10.905], [2.575, 5.492, 11.772], [5.689, 4.797, 7.313], [6.669, 4.608, 11.896], [2.621, 10.382, 6.004], [6.006, 6.187, 8.086], [9.541, 4.578, 6.408], [8.461, 1.982, 6.913], [0.422, 8.207, 12.493], [5.88, 5.998, 9.689], [7.349, 8.4, 10.546], [9.264, 9.726, 7.188], [0.073, 4.155, 11.734], [5.665, 5.736, 11.274], [1.624, 3.633, 7.014], [10.244, 3.087, 12.87], [2.258, 4.869, 14.639], [5.227, 0.574, 5.752], [5.818, 7.137, 12.156], [0.638, 4.596, 6.149], [9.763, 3.564, 10.474], [5.017, 7.252, 7.365], [2.628, 3.357, 14.204], [0.302, 7.086, 11.348], [9.304, 4.631, 8.042], [4.519, 5.859, 5.215], [5.155, 7.275, 5.738], [0.322, 10.137, 7.232], [7.493, 9.704, 15.602], [5.55, 9.858, 12.054], [6.736, 7.377, 5.354], [2.445, 5.944, 13.377], [4.384, 8.617, 5.317], [4.37, 9.854, 7.863], [4.115, 5.273, 11.423], [8.106, 3.672, 14.204], [9.307, 2.544, 14.068], [8.979, 3.137, 5.892], [3.388, 0.209, 18.436], [10.008, 3.449, 8.927], [4.108, 0.611, 10.314], [8.712, 2.68, 17.115], [3.645, 2.973, 21.264], [2.0, 6.775, 18.586], [8.888, 1.562, 20.779], [3.647, 1.601, 22.739], [1.897, 4.091, 20.962], [4.125, 8.186, 14.928], [0.146, 2.976, 21.26], [7.071, 2.795, 19.153], [5.254, 1.405, 18.554], [1.544, 4.947, 17.852], [5.393, 1.562, 20.778], [3.642, 6.861, 22.71], [2.646, 10.414, 15.647], [0.136, 7.513, 19.074], [9.11, 5.161, 17.396], [1.9, 9.348, 20.95], [5.412, 6.628, 18.697], [5.351, 2.882, 17.193], [7.145, 4.422, 22.783], [7.236, 7.124, 14.985], [3.642, 4.419, 22.785], [0.148, 8.231, 21.231], [5.393, 5.569, 22.348], [8.894, 4.088, 20.968], [7.595, 9.095, 13.078], [3.651, 9.657, 22.769], [8.898, 0.306, 22.356], [9.655, 9.825, 13.064], [5.393, 4.089, 20.972], [0.147, 4.421, 22.777], [7.148, 8.228, 21.235], [3.581, 4.069, 17.416], [0.144, 6.861, 22.702], [5.391, 6.816, 20.756], [3.602, 2.709, 19.103], [8.823, 6.757, 18.609], [5.402, 9.346, 20.953], [1.897, 6.821, 20.752], [3.39, 5.314, 15.746], [6.08, 2.36, 13.324], [7.142, 1.603, 22.74], [0.149, 9.659, 22.769], [0.147, 1.602, 22.73], [9.017, 1.474, 18.686], [3.649, 8.228, 21.232], [7.142, 6.861, 22.711], [7.196, 4.04, 17.593], [3.72, 8.003, 19.086], [7.262, 0.348, 18.694], [0.13, 2.829, 19.061], [8.889, 6.817, 20.753], [7.152, 9.658, 22.774], [5.658, 5.379, 16.983], [3.771, 5.466, 18.805], [0.905, 0.196, 13.542], [1.897, 5.569, 22.341], [9.693, 8.543, 14.667], [7.142, 2.975, 21.266], [2.032, 2.558, 16.908], [6.9, 9.335, 17.492], [8.895, 5.569, 22.343], [2.133, 7.899, 16.987], [7.125, 8.027, 19.124], [5.4, 0.307, 22.357], [1.901, 1.565, 20.777], [0.134, 3.838, 16.836], [8.897, 9.346, 20.951], [1.9, 0.307, 22.354], [0.106, 0.355, 18.322], [1.787, 1.403, 18.628], [3.622, 9.183, 16.932], [5.407, 7.936, 17.109], [3.637, 0.691, 13.164], [0.778, 4.932, 15.278], [8.547, 8.012, 17.022], [2.275, 8.762, 13.764], [6.368, 0.411, 13.967], [2.027, 1.483, 14.572], [7.156, 5.493, 18.992], [10.12, 5.702, 11.937], [5.33, 6.536, 15.242], [1.694, 4.143, 11.559], [5.366, 0.06, 16.961]]}, "structure_after_r2SCAN": {"cell_angstrom": [10.5, 10.5, 28.0], "elements": "Si O Si Si Si O O Si O O Si O O O O O Si O Si O O O O Si O Si Si O O O O Si O O O Si Si Si O O O Si Si Si Si O Si O O O O O O Si O O Si O O O O O O O O O Si O O Si O O Hf Hf O O O O Hf O Hf O O O O O O O Hf O O O O Hf Hf O O O Hf Hf O O Hf Hf O O O Hf O O O O O O O Hf Hf O Hf O O O O O O O O Hf O Hf O Hf Hf O O Hf O Hf O Hf O Hf Hf O O O O Dy Dy Zr O O Zr O O", "tags": "00010100000110000111010101100011010000111011011010101100001101001110101121222121112211121121222212212221221122112221221111221112121121122122111111111111111", "positions_angstrom": [[4.517, 4.554, 6.206], [3.075, 4.313, 6.9], [4.161, 9.939, 6.224], [6.489, 8.661, 11.952], [8.043, 7.101, 6.289], [2.964, 9.139, 11.872], [4.951, 3.144, 5.55], [3.866, 0.668, 8.704], [1.1, 3.578, 8.566], [8.564, 9.489, 8.655], [5.426, 1.963, 6.567], [10.349, 2.487, 15.278], [8.543, 1.188, 13.746], [9.339, 2.092, 8.295], [1.422, 2.11, 6.459], [8.844, 5.83, 5.693], [1.598, 0.598, 7.04], [9.289, 10.099, 11.134], [3.864, 10.444, 11.79], [9.744, 7.665, 10.226], [9.036, 8.365, 6.351], [5.686, 5.043, 14.323], [6.899, 2.22, 7.132], [8.171, 8.449, 15.433], [2.257, 0.732, 8.518], [6.562, 4.009, 13.45], [8.757, 8.964, 10.137], [7.51, 6.721, 7.787], [4.508, 1.939, 7.921], [8.569, 0.456, 6.398], [1.697, 6.718, 10.935], [2.503, 5.587, 11.776], [5.689, 4.797, 7.313], [6.573, 4.708, 11.94], [2.621, 10.382, 6.004], [6.006, 6.187, 8.086], [9.541, 4.578, 6.408], [8.461, 1.982, 6.913], [0.288, 8.23, 12.583], [5.865, 6.035, 9.692], [7.229, 8.554, 10.541], [9.264, 9.726, 7.188], [0.045, 4.175, 11.744], [5.598, 5.826, 11.274], [1.624, 3.633, 7.014], [10.245, 3.085, 12.875], [2.162, 5.001, 14.657], [5.227, 0.574, 5.752], [5.745, 7.231, 12.144], [0.638, 4.596, 6.149], [9.756, 3.581, 10.475], [5.017, 7.252, 7.365], [2.529, 3.488, 14.246], [0.184, 7.116, 11.425], [9.304, 4.631, 8.042], [4.519, 5.859, 5.215], [5.155, 7.275, 5.738], [0.322, 10.137, 7.232], [7.317, 9.886, 15.623], [5.444, 9.934, 12.117], [6.736, 7.377, 5.354], [2.379, 6.046, 13.381], [4.384, 8.617, 5.317], [4.37, 9.854, 7.863], [4.038, 5.398, 11.403], [8.085, 3.81, 14.153], [9.238, 2.64, 14.067], [8.979, 3.137, 5.892], [3.211, 0.449, 18.469], [10.008, 3.449, 8.927], [4.085, 0.629, 10.315], [8.563, 2.919, 17.153], [3.478, 3.226, 21.318], [1.836, 7.012, 18.632], [8.721, 1.815, 20.833], [3.48, 1.854, 22.793], [1.731, 4.344, 21.016], [4.002, 8.341, 14.964], [-0.021, 3.23, 21.314], [6.933, 3.041, 19.21], [5.094, 1.636, 18.606], [1.384, 5.19, 17.881], [5.227, 1.816, 20.832], [3.476, 7.114, 22.764], [2.534, 10.597, 15.651], [-0.021, 7.763, 19.128], [8.978, 5.393, 17.468], [1.733, 9.601, 21.004], [5.251, 6.867, 18.754], [5.19, 3.113, 17.276], [6.979, 4.674, 22.837], [7.103, 7.304, 15.059], [3.475, 4.672, 22.838], [-0.018, 8.484, 21.284], [5.227, 5.822, 22.402], [8.727, 4.341, 21.022], [7.519, 9.186, 13.086], [3.484, 9.91, 22.822], [8.732, 0.56, 22.41], [9.561, 9.918, 13.076], [5.226, 4.342, 21.026], [-0.019, 4.674, 22.831], [6.981, 8.481, 21.289], [3.396, 4.291, 17.496], [-0.022, 7.114, 22.756], [5.224, 7.069, 20.81], [3.437, 2.944, 19.173], [8.672, 6.993, 18.663], [5.236, 9.599, 21.007], [1.731, 7.074, 20.806], [3.272, 5.467, 15.772], [5.98, 2.524, 13.44], [6.976, 1.856, 22.794], [-0.017, 9.912, 22.822], [-0.019, 1.855, 22.784], [8.86, 1.721, 18.738], [3.483, 8.482, 21.286], [6.976, 7.114, 22.765], [7.055, 4.285, 17.663], [3.557, 8.253, 19.134], [7.117, 0.589, 18.72], [-0.035, 3.069, 19.126], [8.723, 7.07, 20.807], [6.985, 9.911, 22.828], [5.511, 5.611, 17.064], [3.601, 5.713, 18.862], [0.813, 0.272, 13.536], [1.73, 5.822, 22.395], [9.565, 8.742, 14.76], [6.976, 3.228, 21.319], [1.861, 2.808, 17.002], [6.743, 9.561, 17.533], [8.728, 5.822, 22.397], [2.006, 8.089, 17.013], [6.957, 8.277, 19.176], [5.234, 0.56, 22.411], [1.734, 1.818, 20.831], [-0.006, 4.045, 16.849], [8.731, 9.599, 21.005], [1.734, 0.56, 22.408], [-0.06, 0.593, 18.401], [1.617, 1.642, 18.696], [3.476, 9.399, 16.98], [5.25, 8.162, 17.155], [3.53, 0.834, 13.129], [0.675, 5.082, 15.281], [8.384, 8.241, 17.083], [2.157, 8.858, 13.799], [6.282, 0.542, 13.948], [1.916, 1.603, 14.519], [7.004, 5.738, 19.057], [10.056, 5.704, 12.0], [5.201, 6.701, 15.307], [1.664, 4.211, 11.565], [5.202, 0.279, 17.038]]}, "notes_on_the_results": {"known_limit": "Where our DFT code holds a lanthanide's 4f shell in the core, it uses pslibrary's PAW files with an added f projector. That projector was set by agreement with VASP, so a repeat in VASP isn't wholly independent. "}, "run_times": ["melt and quench of 2 cells with the learned potential PET-MAD, 64 runs (155 atoms): 1,913 to 5,503 s each on 4 vCPUs (AMD EPYC, Intel Xeon).", "r²SCAN relaxation in our DFT code, 128 runs (155 atoms): 96 to 713 s each on 16 vCPUs (AMD EPYC, Intel Xeon).", "HSE06 single point in our DFT code, 4 runs (155 atoms): 552 to 812 s each on 16 vCPUs (AMD EPYC)."]}